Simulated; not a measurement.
{"formula": "BiRuF6", "space_group": "R-3", "property": "infrared spectrum", "method": {"name": "r²SCAN, from the harmonic vibrations at Γ and the Born charges, with those charges from Berry phases, and with the electronic permittivity in HSE06", "program": "dft", "known_error": "In our tests of r²SCAN on 200 measured infrared and Raman lines of 41 crystals, half of the frequencies were within 1.6% and nine in ten within 7%, soft ones worst, but no intensity was compared with a measurement; none of those tests was on a magnet."}, "notes": ["In our tests HSE06's electronic permittivity was 5% below the measured one in MnO, and 7 to 25% below PBEsol+U's in four oxides.", "By symmetry, the optical modes are 3Ag + 3Eg, seen in Raman spectra alone; and 4Au + 4Eu, seen in infrared spectra alone.", "Only a few kinds of bond are examined in naming a mode's motion, so it may also stretch others.", "The lines are at their harmonic, transverse frequencies. Stability away from Γ wasn't calculated. Intensities are areas, averaged over directions and for a mole of the formula as it's written. A relative one has the largest as 100, and is null where symmetry forbids the line. Brackets give the direction of the field that is absorbed. Only the main shares of the kinetic energy are given.", "The remaining notes are on the crystal's structure and ground state.", "The ground state's two gaps alone don't show whether spin–orbit coupling has inverted the bands.", "With spin–orbit coupling a gap in r²SCAN is usually too narrow, unless the bands are inverted, so it needn't be nearer the real one than the gap without.", "The magnetic orders were compared without spin–orbit coupling, which is strong on Ru, and can change which is lowest.", "r²SCAN can choose the wrong magnetic order, or give one to a crystal that really has none."], "caution": "Some of these results are doubtful; see the notes after them.", "values": {"infrared_active_lines": 8, "strongest_line_cm-1": 437, "its_intensity_km_per_mol": 1373, "total_intensity_km_per_mol": 3401, "highest_polar_longitudinal_frequency_cm-1": 584, "lines": [{"frequency_cm-1": 112, "symmetry": "Eu (⊥ c)", "relative_intensity": 11, "raman_active": false, "kinetic_energy": "F 52%, Bi 35%"}, {"frequency_cm-1": 118, "symmetry": "Eg", "relative_intensity": null, "raman_active": true, "kinetic_energy": "F 100%", "motion": "turns RuF₆ groups"}, {"frequency_cm-1": 121, "symmetry": "Au (∥ c)", "relative_intensity": 7, "raman_active": false, "kinetic_energy": "F 50%, Bi 40%"}, {"frequency_cm-1": 166, "symmetry": "Eu (⊥ c)", "relative_intensity": 6, "raman_active": false, "kinetic_energy": "F 71%, Ru 18%", "motion": "bends RuF₆ groups"}, {"frequency_cm-1": 195, "symmetry": "Ag", "relative_intensity": null, "raman_active": true, "kinetic_energy": "F 100%", "motion": "bends RuF₆ groups"}, {"frequency_cm-1": 210, "symmetry": "Au (∥ c)", "relative_intensity": 0, "raman_active": false, "kinetic_energy": "F 68%, Ru 30%", "motion": "bends RuF₆ groups"}, {"frequency_cm-1": 244, "symmetry": "Ag", "relative_intensity": null, "raman_active": true, "kinetic_energy": "F 100%", "motion": "turns RuF₆ groups"}, {"frequency_cm-1": 253, "symmetry": "Eg", "relative_intensity": null, "raman_active": true, "kinetic_energy": "F 100%", "motion": "bends RuF₆ groups"}, {"frequency_cm-1": 261, "symmetry": "Au (∥ c)", "relative_intensity": 27, "raman_active": false, "kinetic_energy": "F 91%", "motion": "bends RuF₆ groups"}, {"frequency_cm-1": 265, "symmetry": "Eu (⊥ c)", "relative_intensity": 36, "raman_active": false, "kinetic_energy": "F 90%", "motion": "bends RuF₆ groups"}, {"frequency_cm-1": 354, "symmetry": "Eg", "relative_intensity": null, "raman_active": true, "kinetic_energy": "F 100%", "motion": "stretches Ru–F antisymmetrically"}, {"frequency_cm-1": 437, "symmetry": "Au (∥ c)", "relative_intensity": 61, "raman_active": false, "kinetic_energy": "F 64%, Ru 35%", "motion": "stretches Ru–F antisymmetrically"}, {"frequency_cm-1": 437, "symmetry": "Eu (⊥ c)", "relative_intensity": 100, "raman_active": false, "kinetic_energy": "F 61%, Ru 39%", "motion": "stretches Ru–F antisymmetrically"}, {"frequency_cm-1": 557, "symmetry": "Ag", "relative_intensity": null, "raman_active": true, "kinetic_energy": "F 100%", "motion": "stretches Ru–F symmetrically"}]}, "structure": {"cell": {"a": 5.303, "c": 14.885}, "sites": [["Bi", "3a", 0, 0, 0], ["Ru", "3b", 0, 0, 0.5], ["F", "18f", -0.0047, 0.3025, 0.5788]], "relaxed_in": "r²SCAN", "starting_structure": "a calculated one, made by putting other elements into a structure from the Materials Project or the Crystallography Open Database and relaxing it with the learned potential PET-OMat"}, "ground_state": {"method": "r²SCAN", "program": "dft", "energy_above_hull_meV_per_atom": 69, "magnetic_order": "antiferromagnetic", "kind_of_order_is_decided_in_this_method": false}, "notes_on_the_results": {"notes": ["The Born charges, as means over directions and each element's atoms, are 4.60 for Bi, 3.23 for Ru and −1.30 for F. A line's dipole needn't follow from the mean Born charges, since their principal values run from −2.92 to −0.45 for F.", "Spin–orbit coupling more than halves the gap in r²SCAN, so these values, which leave it out, may be far off.", "The remaining notes are on the crystal's structure and ground state.", "The magnetic order is undecided, since the lowest states are too close to rank with confidence.", "The gap depends on the order: in r²SCAN and on the same k-points, another state, with a net moment of 1.0 μB per formula unit, has a gap that is 0.15 eV narrower.", "Without a U, the gap in r²SCAN of a compound with moments on an open d shell can be several times too narrow."]}, "run_times": {"this_property": ["r²SCAN finite-difference Γ-point phonons with their ground state (16 atoms, 108 k-points, spin-polarised): 4.7 min on 16 vCPUs (Intel Xeon).", "r²SCAN single point with Berry-phase polarisation, 9 runs (16 atoms, 7×7×7 k-mesh, spin-polarised): 7 s to 3.1 min each on 16 vCPUs, summing to 12 min.", "HSE06 single point (16 atoms, 32 k-points, spin-polarised): 32 s on 16 vCPUs (Intel Xeon).", "HSE06 DFPT permittivity and Born charges with their ground state (16 atoms, 32 k-points, further k-points of its own for the field's response, spin-polarised): 84 s on 32 vCPUs (AMD EPYC).", "Together these used 5.3 vCPU-hours."]}}